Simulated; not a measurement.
{"formula": "Ag5BiTe4", "space_group": "Pmmn", "property": "spin–orbit splittings at the band edges", "method": {"name": "r²SCAN with spin–orbit coupling", "program": "dft", "known_error": "In our tests on 11 semiconductors with no atom heavier than tellurium, r²SCAN's split-off energies were typically 5% under the measured ones (in Carrier and Wei, arXiv:cond-mat/0403409), while its gaps are usually too narrow, and its spin splittings have had only one test against measurement (Sakano et al., arXiv:1205.3005)."}, "notes": ["The bands, and so the gap, were made self-consistent with spin–orbit coupling, with no atom moved.", "The crystal has an inversion, which with time reversal keeps every level twofold, so no band's spins are split.", "Coordinates of k are in the reciprocal axes of the conventional cell.", "The remaining notes are on the crystal's structure and ground state.", "The ground state's band edges weren't searched for again with spin–orbit coupling, so its gap with that may be too wide. The ground state's two gaps alone don't show whether spin–orbit coupling has inverted the bands.", "r²SCAN+rVV10 puts Cu's and Ag's filled d levels too high, so such a compound's gap is typically 0.6 to 1.1 eV too narrow, and can close."], "caution": "Some of these results are doubtful; see the notes after them.", "values": {"r²SCAN_gap_without_the_coupling_eV": 0.18, "r²SCAN_gap_with_the_coupling_eV": 0.17, "valence_top_at": "near k = (0.42, 0.5, 0.5)", "conduction_bottom_at": "near k = (0, 0, 0.14)", "valence_spin_splitting_meV": 0, "valence_spin_splitting_coefficient_α_eV_Å": 0, "conduction_spin_splitting_meV": 0, "conduction_spin_splitting_coefficient_α_eV_Å": 0}, "structure": {"origin_choice": 2, "cell": {"a": 11.343, "b": 10.039, "c": 4.548}, "sites": [["Ag", "2a", 0.25, 0.25, 0.1146], ["Ag", "8g", 0.0636, 0.0503, 0.2414], ["Bi", "2b", 0.25, 0.75, 0.6389], ["Te", "4e", 0.25, 0.0572, 0.6252], ["Te", "4f", 0.5542, 0.25, 0.9254]], "relaxed_in": "r²SCAN+rVV10", "starting_structure": "a calculated one from the Alexandria database"}, "ground_state": {"method": "r²SCAN+rVV10", "program": "dft", "energy_above_hull_meV_per_atom": 41, "magnetic_order": "none"}, "notes_on_the_results": {"notes": ["In so narrow a gap the coupling may have inverted the bands, which this calculation doesn't check.", "Without the coupling, neither edge is a threefold level that lies clear of the other bands, so no split-off energy is given.", "The remaining notes are on the crystal's structure and ground state.", "The crystal's relaxation moved far from the starting structure."]}, "run_times": {"this_property": ["r²SCAN single point, 2 runs (20 atoms): 18 s (20 k-points) and 47 s (84 k-points) on 4 vCPUs (Intel Xeon).", "r²SCAN single point with band energies, 2 runs (20 atoms, 40 k-points): 32 s (bands at 31 k-points) and 37 s (bands at 79 k-points) on 16 vCPUs (Intel Xeon).", "r²SCAN single point with band energies (20 atoms, 40 k-points, bands at 10 k-points): 37 s on 4 vCPUs (Intel Xeon).", "r²SCAN+SOC single point with band energies (20 atoms, 36 k-points, with a search for the band edges over many further k-points): 80 s on 16 vCPUs (Intel Xeon).", "Together these used 47 vCPU-minutes."]}}